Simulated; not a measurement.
{"formula": "LiZnPS4", "space_group": "I-4", "property": "refractive index and optical absorption", "method": {"name": "r²SCAN by independent particles, moved to HSE06's gap, without excitons, local fields, phonons or spin–orbit coupling", "program": "dft", "known_error": "In our tests on 54 crystals with direct gaps over 1.2 eV, it missed the refractive index measured below the gap by 3% on average, while Abbe numbers were about a quarter too high, and absorption near the edge was often only half the measured."}, "notes": ["The onsets share the error of HSE06's gap. In our tests on 150 semiconductors to which it gave 1 to 4 eV, HSE06 missed the measured gap by 0.3 eV on average, and was up to about 1 eV too narrow in ionic ones.", "Coordinates of k are in the reciprocal axes of the conventional cell.", "The remaining notes are on the crystal's structure and ground state.", "The gap in r²SCAN is typically 20 to 30% too narrow, by our tests."], "structure": {"cell": {"a": 5.772, "c": 8.973}, "sites": [["Li", "2a", 0, 0, 0], ["Zn", "2b", 0, 0, 0.5], ["P", "2c", 0, 0.5, 0.25], ["S", "8g", 0.2095, 0.2764, 0.3659]], "relaxed_in": "r²SCAN", "starting_structure": "a measured one from the Crystallography Open Database"}, "values": {"refractive_index_at_long_wavelengths": 2.16, "electronic_permittivity": 4.68, "refractive_index_at_589_nm": 2.24, "refractive_index_at_589_nm_by_polarisation": {"across c": 2.26, "along c": 2.19}, "birefringence_at_long_wavelengths": 0.064, "birefringence_at_589_nm": 0.066, "abbe_number": 22, "onset_of_direct_absorption_at_1_per_μm_eV": 4.32, "onset_above_band_gap_eV": 0.47, "onset_of_direct_absorption_at_10_per_μm_eV": 5.02, "direct_absorption_at_589_nm_per_μm": 0, "efficiency_of_an_ideal_solar_cell_0.5_μm_thick_by_direct_absorption_percent": 0.0}, "measured": ["The measured optical gap is 3.38 eV, at an unstated temperature, taken here to be of the form with space group I-4 (quoted by Zhou et al., Inorganic Chemistry Frontiers, 2022).", "A measured optical gap includes the effect of vibrations, which usually narrow it, by as much as 1 eV in the widest gaps. The exciton's binding lowers it too, and only some calculations include that. It can lie above a calculated one where the gap is indirect or forbidden, or where it is read from a Tauc plot, which depends on the kind of transition that is assumed."], "ground_state": {"method": "r²SCAN", "program": "dft", "energy_above_hull_meV_per_atom": 0, "magnetic_order": "none"}, "notes_on_the_results": {"notes": ["Every transition is moved up by 0.79 eV, which makes the least direct gap 4.30 eV, as in HSE06. The band gap in HSE06 is 3.85 eV, and without phonons nothing is absorbed between the two.", "The transition across r²SCAN's least direct gap, at the zone-boundary point k = (0.5, 0.5, 0), is weak: its Kane energy 2|p|²/m is 0.08 eV, as a mean over polarisations (0.13 across c and 0.00 along c). The first transition at that point whose mean Kane energy is 1 eV or more lies 0.69 eV higher.", "The polarisations' onsets lie close together: their spread, from where one reaches 1 per μm to where all do, is 0.07 eV.", "Up to 11 eV, the mean ε₂, smoothed, has peaks of 9.6 at 6.1 eV, 7.5 at 8.8 eV and 7.1 at 9.5 eV."]}, "run_times": {"this_property": ["HSE06 single point with band energies (7 atoms, 4×4×4 k-mesh, bands at 2 k-points): 13 s on 16 vCPUs (AMD EPYC).", "r²SCAN single point with independent-particle optics, 2 runs (7 atoms, 5×5×5 k-mesh): 9 s (1 k-point for the optics, 16 empty bands) and 42 s (29 empty bands) on 4 vCPUs (AMD EPYC).", "Together these used 6.9 vCPU-minutes."]}}